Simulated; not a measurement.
{"formula": "FeCo4Ni8", "space_group": "C2/m", "property": "electric field gradients and quadrupole couplings", "method": {"name": "r²SCAN", "program": "our DFT code", "known_error": "In our tests on 74 crystals, none a known magnet or with a U, 83 quadrupole couplings lay typically 10% from the measured ones, but small ones can be far off, and in four salts with nearly degenerate d orbitals Fe's Mössbauer splittings were mostly 1.6 to 3 times too large."}, "notes": ["The gradients are for atoms at rest. Vzz is the tensor's principal value of largest size. A coupling is the size of eQVzz/h, for the isotope's tabulated quadrupole moment Q (Stone, IAEA, INDC(NDS)-0833, 2021). A site's number counts its element's sites in the structure's order.", "The gradient at Ni1, Ni2, Ni3 and Ni4 is less sure than the known error says. In our repeats of gradients over 0.3 × 10²¹ V/m² that passed our other checks, our DFT code's and VASP's sizes differed by over a quarter at 17 of 48 sites of Ni and 12 of 44 of Ir, against 4% of all others.", "The gradients are those of the magnetic state, whose order, uneven filling of the orbitals or slight distortion can give a site a gradient or an asymmetry that the structure's symmetry forbids. Where it makes a site's atoms differ, the largest is given. An NQR line leaves out the hyperfine field of that order, which would split it.", "The remaining notes are on the crystal's structure and ground state.", "r²SCAN puts the magnetic metals Cr, Fe and Co too low in energy beside many of their compounds, so one that has been made can seem unstable, most of all where that element is among its competing phases.", "r²SCAN can give a metal moments that are too large, or that the real one lacks, and can choose the wrong order."], "caution": "Some of these results are doubtful; see the notes after them.", "structure": {"cell": {"a": 7.854, "b": 3.466, "c": 10.232, "beta": 94.63}, "sites": [["Fe", "2a", 0, 0, 0], ["Co", "4i", 0.1571, 0, 0.5377], ["Co", "4i", 0.3857, 0, 0.845], ["Ni", "4i", 0.0814, 0, 0.769], ["Ni", "4i", 0.2276, 0, 0.3086], ["Ni", "4i", 0.3061, 0, 0.078], ["Ni", "4i", 0.4635, 0, 0.6151]], "relaxed_in": "r²SCAN", "starting_structure": "a calculated one from the Alexandria database"}, "values": {"sites": {"Fe": {"Vzz_1e21_V_per_m2": 1.33, "asymmetry": 0.39}, "Co1": {"Vzz_1e21_V_per_m2": 1.86, "asymmetry": 0.05, "Vzz_axis": "at 46° to its shortest bond (to Co)", "isotope": "59Co", "quadrupole_coupling_size_MHz": 18.9, "highest_NQR_line_MHz": 4.06}, "Co2": {"Vzz_1e21_V_per_m2": 1.88, "asymmetry": 0.71, "Vzz_axis": "along b", "isotope": "59Co", "quadrupole_coupling_size_MHz": 19.1, "highest_NQR_line_MHz": 3.87}, "Ni1": {"Vzz_1e21_V_per_m2": -1.06, "asymmetry": 0.57, "isotope": "61Ni", "quadrupole_coupling_size_MHz": 4.17, "highest_NQR_line_MHz": 2.19}, "Ni2": {"Vzz_1e21_V_per_m2": -0.62, "asymmetry": 0.68, "isotope": "61Ni", "quadrupole_coupling_size_MHz": 2.41, "highest_NQR_line_MHz": 1.3}, "Ni3": {"Vzz_1e21_V_per_m2": -1.04, "asymmetry": 0.16, "isotope": "61Ni", "quadrupole_coupling_size_MHz": 4.09, "highest_NQR_line_MHz": 2.05}, "Ni4": {"Vzz_1e21_V_per_m2": -0.83, "asymmetry": 0.69, "isotope": "61Ni", "quadrupole_coupling_size_MHz": 3.24, "highest_NQR_line_MHz": 1.74}}}, "ground_state": {"method": "r²SCAN", "program": "our DFT code", "energy_above_hull_meV_per_atom": 35, "magnetic_order": "ferromagnetic"}, "notes_on_the_results": {"notes": ["By Löwdin's projections, Co1's d orbitals hold 7.73 electrons, and dxy + dx²−y² − (dxz + dyz)/2 − dz² is +0.07, with z along the axis of Vzz; Co2's d orbitals hold 7.75 electrons, and dxy + dx²−y² − (dxz + dyz)/2 − dz² is +0.07, with z along the axis of Vzz. These counts move charge from anions to cations, so they compare only between sites with like neighbours, and to about 0.03 electron. A positive imbalance makes Vzz more positive, but uneven p orbitals, which aren't counted, often outweigh it.", "At Fe, Ni1, Ni2, Ni3 and Ni4, a coarser mesh of k-points may change the gradient by up to a quarter, or by 0.04 × 10²¹ V/m² where it is small."]}, "run_times": {"this_property": ["Our DFT code, r²SCAN single point with electric field gradients, 2 runs (13 atoms, spin-polarised): 3.1 min (768 k-points) and 6.0 min (1,536 k-points) on 16 vCPUs (Intel Xeon).", "Our DFT code, r²SCAN single point (13 atoms, 768 k-points, spin-polarised): 3.0 min on 16 vCPUs (Intel Xeon).", "Together these used 3.2 vCPU-hours."]}}